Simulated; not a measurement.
{"material": "amorphous Sn₈₀In₁₄Si₆ oxide", "nominal_atomic_percent": {"In": 4.78, "O": 65.87, "Si": 2.05, "Sn": 27.3}, "how_its_cells_were_made": "The learned potential PET-MAD-S 1.6 cooled 6 melts of about 100 atoms (starting temperature 3500 to 3700 K) at 77 to 81 K/ps, with its pressure corrected to DFT's, to 45% of their starting temperature, and then to 300 K in a few ps. VASP, in r²SCAN+rVV10 without spin, then relaxed each glass's atoms and volume at 0 K. Springs kept the hot anions from pairing. So fast a quench leaves more disorder than a real glass has, and the composition may really crystallise or unmix.", "cell": "Number 5 of 6. One cell's values scatter about the glass's.", "atoms_in_the_cell": {"In": 4, "O": 66, "Si": 2, "Sn": 28}, "structure": {"method": "A learned potential's quench, last relaxed in r²SCAN+rVV10 by our DFT code.", "cubic_cell_side_angstrom": 10.99, "positions_angstrom": {"In": [[5.05, 7.54, 8.58], [1.11, 4.67, 5.26], [10.97, 8.82, 10.81], [10.06, 2.56, 7.52]], "O": [[9.35, 6.09, 3.69], [1.08, 7.63, 2.32], [3.26, 0.19, 6.59], [1.77, 2.6, 5.19], [4.43, 2.34, 5.63], [7.11, 2.3, 6.12], [2.75, 10.59, 9.4], [8.87, 9.3, 7.03], [6.82, 7.77, 4.51], [5.07, 5.42, 7.38], [4.74, 10.17, 4.56], [0.22, 7.06, 7.32], [1.57, 10.69, 0.59], [10.13, 8.16, 5.05], [1.01, 5.04, 9.8], [4.97, 6.43, 2.65], [3.63, 8.33, 1.79], [8.88, 9.2, 3.22], [4.01, 1.82, 8.43], [4.91, 9.37, 9.87], [9.54, 7.89, 1.08], [8.51, 3.08, 0.84], [6.3, 9.84, 2.34], [9.58, 1.48, 2.94], [8.84, 1.42, 8.76], [9.95, 1.63, 5.57], [10.91, 4.35, 6.96], [8.08, 3.7, 3.85], [7.59, 10.93, 5.0], [7.4, 5.48, 2.26], [7.52, 5.65, 10.55], [6.32, 3.36, 8.71], [9.18, 4.13, 8.87], [3.56, 4.42, 9.37], [4.05, 2.29, 2.43], [5.51, 1.32, 10.82], [1.11, 2.5, 2.1], [9.94, 7.17, 9.58], [2.49, 5.3, 1.11], [10.58, 4.93, 1.11], [6.89, 7.88, 0.64], [1.56, 0.33, 3.59], [1.33, 9.1, 6.02], [2.56, 2.33, 10.89], [6.26, 1.62, 3.61], [2.83, 4.86, 3.83], [10.78, 3.82, 3.86], [5.67, 4.61, 4.82], [1.06, 1.82, 8.05], [7.02, 7.43, 8.27], [1.93, 8.07, 10.53], [7.65, 0.48, 1.11], [8.24, 9.5, 10.08], [2.99, 6.58, 8.3], [2.74, 4.21, 6.86], [7.83, 5.36, 6.19], [3.61, 7.83, 4.38], [10.9, 2.11, 10.7], [6.11, 0.03, 7.39], [4.25, 8.9, 7.25], [4.6, 6.68, 10.54], [5.74, 3.99, 0.33], [4.0, 10.87, 1.52], [9.96, 10.4, 0.95], [1.2, 6.68, 4.88], [10.86, 10.32, 9.25]], "Si": [[3.57, 5.11, 7.88], [0.49, 7.73, 5.91]], "Sn": [[4.52, 2.84, 10.11], [5.98, 5.99, 0.91], [5.76, 0.86, 1.78], [9.31, 4.42, 2.48], [2.76, 6.66, 2.84], [4.26, 3.5, 3.98], [6.46, 4.09, 6.78], [0.33, 1.87, 4.01], [1.08, 3.78, 0.52], [8.08, 9.46, 1.32], [3.32, 9.48, 0.14], [5.73, 0.71, 5.56], [3.2, 9.38, 5.65], [7.64, 3.74, 10.14], [2.71, 2.11, 6.88], [8.23, 1.83, 4.46], [8.95, 10.49, 8.54], [7.33, 5.71, 4.28], [9.47, 1.31, 0.92], [10.54, 5.61, 8.48], [4.43, 10.69, 8.35], [8.01, 7.48, 9.92], [5.17, 8.49, 3.24], [10.25, 7.69, 2.99], [1.22, 0.8, 9.8], [2.64, 6.21, 10.31], [8.3, 9.09, 5.17], [2.44, 1.03, 1.93]]}}, "density": {"method": "The volume that VASP's r²SCAN+rVV10 gave after the learned potential's quench.", "known_error": "It was 4% from the measured density (root mean square) in 45 oxide glasses and dense films.", "g_per_cm3": 6.12}, "thermal_conductivity": {"method": "Calculated by the harmonic theory of Allen and Feldman, in r²SCAN+rVV10 without spin, by our plane-wave PAW DFT code. That relaxed the cell's atoms again at its volume, to 0.003 eV/Å, and found its force constants by perturbation theory, at 500 eV and Γ. They were interpolated to 4×4×4 wavevectors, with the long-ranged forces of the Born charges. A mode's diffusivity sums its couplings to the others by the heat flux, and we gave that sum's delta function a Gaussian's standard deviation of 1.1 meV, which is four spacings of the lower half of the modes. The modes have Bose–Einstein statistics, and the structure is frozen at every temperature. Anharmonicity, the long free paths of sound waves, any electrons' heat and a film's interfaces are left out.", "known_error": "It usually reads low, and it failed its check on films. For about 55 bulk oxide glasses at room temperature, it gave a median 0.8 of the measured value, and 0.65 to 1.1 for eight in ten. About a quarter of those were measured as diffusivities, which we multiplied by our own heat capacities. For 19 oxide and nitride films the median was 0.8 too, but that range was 0.5 to 1.6, and it predicted the changes between one laboratory's films no better than assuming none. In–Zn and In–Ga–Zn oxides read 0.45 to 0.75, and no oxide of Hf or Zr could be checked. Other temperatures are nearly unchecked, and the cold values can be much lower still, as Si₃N₄'s was at 100 K.", "at_300_k_w_per_m_k": 0.729, "along_x_y_and_z_at_300_k_w_per_m_k": [0.776, 0.702, 0.708], "by_temperature_w_per_m_k": {"100 K": 0.415, "150 K": 0.542, "200 K": 0.627, "250 K": 0.687, "300 K": 0.729, "400 K": 0.78, "500 K": 0.808, "600 K": 0.825}}, "dielectric_response": {"method": "Perturbation theory in r²SCAN+rVV10 by our DFT code, on a shifted 2×2×2 mesh, with the ions' part from the harmonic modes at Γ. One soft mode can dominate that part in a cell.", "known_error": "These weren't themselves checked against measurements. In 356 oxide cells both constants were a median 2% above those of a method in VASP, whose static constant erred by about 25% against measured oxides. That one was 1.6 to 1.8 times too high for five of nine films with much La or Zr, and only 0.4 to 0.6 of the four highest measured constants, those of Nb₂O₅, SrTa₂O₆, LaLuO₃ and a bismuth borate.", "electronic_dielectric_constant": 4.08, "static_dielectric_constant": 16.6, "mean_born_charges_e": {"In": 3.37, "O": -2.02, "Si": 3.34, "Sn": 4.05}}, "run_times": ["r²SCAN+rVV10 relaxation, perturbation theory with a field and Allen–Feldman sums in our DFT code (100 atoms): 698 s on 16 vCPUs (AMD EPYC)."]}